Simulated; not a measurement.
{"formula": "Ag2ZnGa2", "space_group": "Cmc2_1", "property": "relaxed structure and formation energy", "method": {"name": "r²SCAN", "program": "dft", "known_error": "On alloys and other crystals with few anions or none in our tests, it missed measured formation enthalpies by 0.05 eV per atom and volumes by 1.5% on average. Its competing phases and elements may have used any of our builds. Put on one zero, their energies agreed within 0.13 meV per atom in nine of ten, but about one magnetic run in fifty ended in another state."}, "notes": ["The hull is built from a list of measured and predicted phases of these elements, in the same method. Most of those were relaxed by a learned potential and then loosely by DFT, which in a few left the potential's cell as it was.", "In our tests the cohesive energies of 22 transition metals missed by 0.4 eV per atom on average, and a compound carries its elements' errors in proportion.", "The states at the Fermi level are averaged over about 0.1 eV.", "A label such as Ag1 counts that element's sites, in the structure's order.", "The formation energy is relative to fcc Ag, hcp Zn and α-Ga.", "Our list of phases has no other structure of this formula, so none was compared."], "caution": "Some of these results are doubtful; see the notes after them.", "structure": {"cell": {"a": 4.473, "b": 12.129, "c": 6.251}, "sites": [["Ag", "4a", 0, 0.111, 0], ["Ag", "4a", 0, 0.3096, 0.2494], ["Zn", "4a", 0, 0.1183, 0.4996], ["Ga", "4a", 0, 0.3141, 0.7375], ["Ga", "4a", 0, 0.5053, 0.4895]], "relaxed_in": "r²SCAN", "before_relaxation": {"source": "a calculated one from the Alexandria database", "space_group": "Cmc2_1", "cell": {"a": 4.302, "b": 13.888, "c": 6.048}, "sites": [["Ag", "4a", 0, 0.136, 0], ["Ag", "4a", 0, 0.3377, 0.1728], ["Zn", "4a", 0, 0.085, 0.4453], ["Ga", "4a", 0, 0.2907, 0.7242], ["Ga", "4a", 0, 0.4781, 0.5246]]}}, "values": {"formation_energy_eV_per_atom": 0.052, "energy_above_hull_meV_per_atom": 79, "cohesive_energy_eV_per_atom": 2.53, "band_gap_eV": 0.0, "states_at_fermi_level_per_eV_per_atom": 0.23, "unenhanced_sommerfeld_coefficient_mJ_per_K2_per_mol_of_atoms": 0.54, "density_g_per_cm3": 8.24, "volume_Å3_per_atom": 16.96, "magnetic_order": "none", "dimensions_of_bonding": 3, "is_polar": true, "nearest_neighbours_Å": {"Zn–Ga": 2.62, "Ag–Ga": 2.65}, "neighbours": {"Ag1": "5 Ga (2 at 2.65, 2 at 2.83 and 1 at 2.96 Å), 3 Zn (1 at 2.78, 1 at 3.12 and 1 at 3.13 Å) and 3 Ag (1 at 2.87 and 2 at 2.90 Å)", "Ag2": "6 Ga at 2.69 to 3.20 Å, 3 Zn (1 at 2.80 and 2 at 2.86 Å) and 3 Ag (1 at 2.87 and 2 at 2.90 Å) [anticuboctahedron]", "Zn": "5 Ga (2 at 2.62, 1 at 2.80 and 2 at 2.89 Å) and 6 Ag at 2.78 to 3.13 Å", "Ga1": "7 Ag at 2.69 to 3.20 Å, 2 Ga at 2.70 and 2.79 Å and 3 Zn (1 at 2.80 and 2 at 2.89 Å) [anticuboctahedron]", "Ga2": "2 Zn at 2.62 Å, 4 Ag (2 at 2.65, 1 at 2.77 and 1 at 2.81 Å) and 4 Ga (1 at 2.70, 1 at 2.79 and 2 at 3.13 Å)"}, "lowest_mixture_of_other_formulas": [{"formula": "Ag4ZnGa", "space_group": "Pnma", "share_of_atoms": 0.436, "formation_energy_eV_per_atom": -0.036, "structure_is_from": "Alexandria"}, {"formula": "Ga", "share_of_atoms": 0.327}, {"formula": "Ag6Zn7", "space_group": "R-3m", "share_of_atoms": 0.236, "formation_energy_eV_per_atom": -0.052, "structure_is_from": "Alexandria"}], "energy_above_that_mixture_meV_per_atom": 79}, "notes_on_the_results": {"notes": ["DFT reaches this structure both by itself and after a learned potential has taken the relaxation's first steps. No distortion of lower symmetry was looked for, except any that an order of spins or orbitals brings, so the crystal may be unstable against one.", "The crystal's relaxation moved far from the starting structure.", "No lower state came from starting with parallel spins."]}, "run_times": {"relaxation_and_ground_state": ["The learned potential PET-MAD, first guess at the structure, which DFT may not use (10 atoms): 13 s on 4 vCPUs (AMD EPYC).", "r²SCAN single point, 6 runs (10 atoms): from 23 s (192 k-points, light settings) to 64 s (540 k-points) on 4 vCPUs (Intel Xeon), summing to 4.0 min.", "r²SCAN relaxation, 2 runs (10 atoms): 12 s (216 k-points, 10 steps) and 53 s (540 k-points, 5 steps) on 16 vCPUs.", "r²SCAN relaxation, 2 runs (10 atoms): 27 s (96 k-points, 3 steps) and 78 s (120 k-points, 11 steps) on 4 vCPUs (Intel Xeon).", "r²SCAN single point with band energies (10 atoms, 300 k-points, bands at 220 k-points): 11 s on 16 vCPUs (AMD EPYC).", "Together these used 44 vCPU-minutes."]}}